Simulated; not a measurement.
{"formula": "Nb5B6", "space_group": "Cmmm", "property": "optical response and colour of a metal", "method": {"name": "r²SCAN", "program": "dft", "known_error": "In our tests on 21 metals, its reflectance near 633 nm missed the measured one by 4 percentage points in the median, but by 19 to 28 in copper, TiN and AuAl₂, and in an earlier test by 38 in VN."}, "notes": ["The spectrum is that of independent particles, without local fields or spin–orbit coupling. The free electrons' damping isn't calculated, but taken as 0.1 eV. The transitions between bands are smeared by 0.1 eV, and their lifetimes, which would smooth peaks and dips, are left out.", "A reflectance is a flat surface's at normal incidence, and the colour is that of its mirror reflection in daylight. They and ε are means over polarisations. The film is free-standing and has that mean ε, and the sunlight is AM1.5G. The sphere is far smaller than the wavelength, and a value for a range is a mean over photon energy.", "The lowest plasmon is taken as the first energy at which ε₁ rises through zero with an ε₂ under 2, or under 5 if that zero is sharp. The strongest peak of energy loss can lie far higher. Over 8 eV ε₁ often grazes zero, so the plasmon can be many eV wide, and another zero could have counted. Its energy hasn't been tested against measurement."], "values": {"unscreened_plasma_energy_of_free_electrons_eV": 5.05, "least_unscreened_plasma_energy_over_polarisations_eV": 4.78, "polarisation_of_plasmon_and_onset": "none, as they are those of the mean ε", "lowest_plasmon_eV": 22.95, "interband_onset_eV": null, "reflectance_percent": {"450 nm": 47, "550 nm": 51, "633 nm": 53, "650 nm": 54}, "permittivity_at_633_nm": {"ε1": 0.58, "ε2": 20}, "interband_ε2": {"0.5 eV": 75, "0.75 eV": 45, "1 eV": 32, "1.25 eV": 28, "1.5 eV": 24, "2 eV": 19, "3 eV": 16, "5 eV": 14}, "colour_CIELAB": {"L*": 77, "a*": 1, "b*": 4, "C*": 4}, "sunlight_absorbed_by_an_opaque_piece_percent": 41, "daylight_through_a_10_nm_film_percent": 24, "width_of_hyperbolic_range_eV": 0.0, "absorption_of_a_small_sphere_in_water_um2_per_um3": {"400 to 700 nm": 14, "700 to 1350 nm": 5.3}, "mean_interband_ε2_from_800_to_2500_nm": 38}, "structure": {"cell": {"a": 3.155, "b": 22.804, "c": 3.304}, "sites": [["Nb", "2a", 0, 0, 0], ["Nb", "4i", 0, 0.3858, 0], ["Nb", "4j", 0, 0.1943, 0.5], ["B", "4i", 0, 0.2726, 0], ["B", "4j", 0, 0.0818, 0.5], ["B", "4j", 0, 0.4604, 0.5]], "relaxed_in": "r²SCAN", "starting_structure": "a calculated one from the Materials Project"}, "ground_state": {"method": "r²SCAN", "program": "dft", "energy_above_hull_meV_per_atom": 0, "magnetic_order": "none"}, "notes_on_the_results": {"notes": ["The free electrons' plasma energy is 5.05 eV (5.3 along a, 5.1 along b and 4.8 along c). The mean ε₁ first rises through zero at 1.89 eV, but with an ε₂ of 20 that is too damped to count as a plasmon. The lowest zero that is sharp, or has little loss, is the plasmon at 22.95 eV.", "The mean ε₂ of the transitions between bands is already over 1 at 0.3 eV, the lowest energy that is looked at, so no onset is given. A clear window, in which it stays under 1 just above the plasmon, is looked for only where the plasmon lies under 5 eV.", "At 633 nm, by axis, ε is −1.5 + 17i along a, −0.87 + 22i along b and 4.1 + 20i along c. Depending on the polarisation, it reflects 53% along a, 56% along b and 51% along c, a contrast of 5 points.", "The absorption of a small sphere of it in water has no strong, clear peak between 0.5 and 5 eV, but rises to 37 μm² per μm³ by 5 eV. The sphere's plasmon needs ε₁ near −3.5 and a small ε₂.", "From 1.51 eV to 2.35 eV, ε₁ is negative for one polarisation and positive for another, and that is the widest of several such stretches. But to count as hyperbolic it has to be larger in size than ε₂ in both, and no such range is 0.05 eV wide. Within that stretch it comes nearest at 1.89 eV, where ε is −2.8 + 17i along a, −0.55 + 23i along b and 3.3 + 21i along c."]}, "run_times": {"this_property": ["r²SCAN single point with independent-particle optics (11 atoms, 630 k-points, 65 empty bands): 24 min on 4 vCPUs (AMD EPYC)."]}}